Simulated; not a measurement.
{"formula": "KV2SbO8", "space_group": "C2/m", "property": "relaxed structure and formation energy", "method": {"name": "r²SCAN", "program": "dft", "known_error": "On oxides and halides in our tests, it missed measured formation enthalpies by 0.07 eV per atom and volumes by 1% on average. Its competing phases and elements may have used any of our builds. Put on one zero, their energies agreed within 0.13 meV per atom in nine of ten, but about one magnetic run in fifty ended in another state."}, "notes": ["A learned potential took the relaxation's first steps, and DFT finished it. No distortion of lower symmetry was looked for, except any that an order of spins or orbitals brings, so the crystal may be unstable against one.", "The values with spin–orbit coupling rest on a further run, with no atom moved. All the others leave it out.", "The hull is built from a list of measured and predicted phases of these elements, in the same method. Most of those were relaxed by a learned potential and then loosely by DFT, which in a few left the potential's cell as it was.", "In our tests the cohesive energies of 22 transition metals missed by 0.4 eV per atom on average, and a compound carries its elements' errors in proportion.", "A label such as O1 counts that element's sites, in the structure's order.", "The formation energy is relative to bcc K, bcc V, rhombohedral Sb and O₂ molecules.", "In a chromate or an alkali metal's vanadate, the gap in r²SCAN can be too wide, as four were by 15 to 23% in our tests."], "caution": "Some of these results are doubtful; see the notes after them.", "structure": {"cell": {"a": 8.741, "b": 5.643, "c": 7.747, "beta": 93.69}, "sites": [["K", "2a", 0, 0, 0], ["V", "4i", 0.3715, 0, 0.7047], ["Sb", "2c", 0, 0, 0.5], ["O", "4i", 0.224, 0, 0.5466], ["O", "4i", 0.3117, 0, 0.8965], ["O", "8j", 0.0181, 0.2412, 0.3185]], "relaxed_in": "r²SCAN", "before_relaxation": {"source": "a calculated one from the Alexandria database", "space_group": "C2/m", "cell": {"a": 8.988, "b": 5.72, "c": 7.918, "beta": 92.37}, "sites": [["K", "2a", 0, 0, 0], ["V", "4i", 0.3655, 0, 0.703], ["Sb", "2c", 0, 0, 0.5], ["O", "4i", 0.2194, 0, 0.5497], ["O", "4i", 0.3061, 0, 0.8963], ["O", "8j", 0.0241, 0.2402, 0.3204]]}}, "values": {"formation_energy_eV_per_atom": -2.255, "energy_above_hull_meV_per_atom": 0, "cohesive_energy_eV_per_atom": 5.21, "band_gap_eV": 3.17, "gap_is_direct": false, "least_direct_gap_eV": 3.45, "density_g_per_cm3": 3.4, "volume_Å3_per_atom": 15.89, "magnetic_order": "none", "formation_energy_with_spin_orbit_eV_per_atom": -2.252, "band_gap_with_spin_orbit_eV": 3.17, "least_direct_gap_with_spin_orbit_eV": 3.45, "dimensions_of_bonding": 3, "is_polar": false, "nearest_neighbours_Å": {"V–O": 1.61, "Sb–O": 1.97, "K–O": 2.81}, "neighbours": {"K": "10 O (4 at 2.81, 2 at 2.89 and 4 at 3.34 Å)", "V": "4 O (1 at 1.61, 1 at 1.72 and 2 at 1.77 Å) [VO₄ tetrahedron]", "Sb": "6 O at 1.97 Å [SbO₆ octahedron]", "O1": "1 V at 1.72 Å and 1 Sb at 1.97 Å (V–O–Sb 145°)", "O2": "1 V at 1.61 Å and 3 K (1 at 2.89 and 2 at 3.34 Å)", "O3": "1 V at 1.77 Å, 1 Sb at 1.97 Å (V–O–Sb 135°) and 1 K at 2.81 Å"}, "shortest_distances_of_other_pairs_Å": {"V–Sb": 3.46, "K–V": 3.76, "K–Sb": 3.87}, "lowest_mixture_of_other_formulas": [{"formula": "K3V5O14", "space_group": "P31m", "share_of_atoms": 0.55, "formation_energy_eV_per_atom": -2.544, "structure_is_from": "the Materials Project"}, {"formula": "VSbO5", "space_group": "C2/c", "share_of_atoms": 0.292, "formation_energy_eV_per_atom": -1.981, "structure_is_from": "Alexandria"}, {"formula": "KSb5O13", "space_group": "P2_1/m", "share_of_atoms": 0.158, "formation_energy_eV_per_atom": -1.573, "structure_is_from": "the Materials Project"}], "energy_above_that_mixture_meV_per_atom": -29}, "notes_on_the_results": {"notes": ["Through its 4 O, V shares corners with 3 Sb. Through its 6 O, Sb shares corners with 6 V. That count leaves out K.", "Another structure of this formula, one from the Materials Project in space group Pnma, lies 1 meV per atom above the crystal, which counts as a tie, and its volume is about 8% smaller.", "The relaxed crystal is itself among the listed phases, one from Alexandria.", "No moments survive from a start with parallel spins.", "The band gap is indirect, from the zone-boundary point k = (0, 0, 0.5) to a point near k = (0.01, 0.59, 0.13). The least direct gap lies at a point near k = (1, 0.28, 0). Here k is in the reciprocal axes of the conventional cell."]}, "run_times": {"relaxation_and_ground_state": ["The learned potential PET-OMat, first guess at the structure, which DFT may not use (12 atoms): 6 s on 4 vCPUs (AMD EPYC).", "r²SCAN single point, 3 runs (12 atoms): from 11 s (36 k-points) to 29 s (196 k-points) on 4 vCPUs (Intel Xeon), summing to 61 s.", "r²SCAN relaxation (12 atoms, 48 k-points, 8 steps): 32 s on 4 vCPUs (Intel Xeon).", "r²SCAN single point with band energies (12 atoms, 48 k-points, bands at 104 k-points): 8 s on 16 vCPUs (AMD EPYC).", "r²SCAN single point with band energies, 2 runs (12 atoms, 48 k-points): 19 s (bands at 34 k-points) and 23 s (bands at 59 k-points) on 4 vCPUs (Intel Xeon).", "r²SCAN+SOC single point with band energies (12 atoms, 36 k-points, bands at 13 k-points): 10 s on 16 vCPUs (Intel Xeon).", "Together these used 14 vCPU-minutes."]}}